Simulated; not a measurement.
{"formula": "Ca2CoRh2Ir2B4", "space_group": "Fmmm", "property": "relaxed structure and formation energy", "method": {"name": "r²SCAN", "program": "dft", "known_error": "On alloys and other crystals with few anions or none in our tests, it missed measured formation enthalpies by 0.05 eV per atom and volumes by 1.5% on average. Its competing phases and elements may have used any of our builds. Put on one zero, their energies agreed within 0.13 meV per atom in nine of ten, but about one magnetic run in fifty ended in another state."}, "notes": ["A learned potential took the relaxation's first steps, and DFT finished it. No distortion of lower symmetry was looked for, except any that an order of spins or orbitals brings, so the crystal may be unstable against one.", "The values with spin–orbit coupling rest on a further run, with no atom moved. All the others leave it out.", "The hull is built from a list of measured and predicted phases of these elements, in the same method. Most of those were relaxed by a learned potential and then loosely by DFT, which in a few left the potential's cell as it was.", "In our tests the cohesive energies of 22 transition metals missed by 0.4 eV per atom on average, and a compound carries its elements' errors in proportion.", "The states at the Fermi level are averaged over about 0.1 eV.", "Our list of phases has no other structure of this formula, so none was compared.", "r²SCAN puts the magnetic metals Cr, Fe and Co too low in energy beside many of their compounds, so one that has been made can seem unstable, most of all where that element is among its competing phases. In our tests, the formation energies of CoSb, Co₂P, Zr₂Co, HfCo₂, FeGe, FeSi and Cr₃Si lay about 0.1 to 0.2 eV per atom above measured ones, but those of Pt's alloys with Cr or Fe (CrPt₃, FePt, FePt₃ and Fe₃Pt) lay about as far below."], "values": {"formation_energy_eV_per_atom": -0.591, "energy_above_hull_meV_per_atom": 79, "cohesive_energy_eV_per_atom": 5.94, "band_gap_eV": 0.0, "states_at_fermi_level_per_eV_per_atom": 0.41, "unenhanced_sommerfeld_coefficient_mJ_per_K2_per_mol_of_atoms": 0.96, "density_g_per_cm3": 8.93, "volume_Å3_per_atom": 13.06, "magnetic_order": "none", "formation_energy_with_spin_orbit_eV_per_atom": -0.585, "band_gap_with_spin_orbit_eV": 0.0, "states_at_fermi_level_with_spin_orbit_per_eV_per_atom": 0.42, "dimensions_of_bonding": 3, "is_polar": false, "nearest_neighbours_Å": {"Co–B": 2.02, "Rh–B": 2.14, "Ir–B": 2.18, "Ca–B": 2.97}, "neighbours": {"Ca": "6 B (2 at 2.97 and 4 at 3.10 Å), 4 Rh at 2.98 Å, 1 Ca at 3.12 Å, 4 Ir at 3.13 Å and 2 Co at 3.16 Å [2 more B at 3.25 Å]", "Co": "4 B at 2.02 Å, 4 Ir at 2.71 Å and 4 Ca at 3.16 Å", "Rh": "4 B at 2.14 Å, 2 Rh at 2.75 Å, 2 Ir at 2.80 Å and 4 Ca at 2.98 Å", "Ir": "4 B at 2.18 Å, 2 Co at 2.71 Å, 2 Ir at 2.75 Å, 2 Rh at 2.80 Å and 4 Ca at 3.13 Å", "B": "1 Co at 2.02 Å, 2 Rh at 2.14 Å, 2 Ir at 2.18 Å and 3 Ca (1 at 2.97 and 2 at 3.10 Å)"}, "shortest_distances_of_other_pairs_Å": {"Co–Rh": 3.9}, "lowest_mixture_of_other_formulas": [{"formula": "CaIr2B2", "space_group": "Fddd", "share_of_atoms": 0.455, "formation_energy_eV_per_atom": -0.779, "structure_is_from": "the Materials Project"}, {"formula": "CaRh2B2", "space_group": "Fddd", "share_of_atoms": 0.455, "formation_energy_eV_per_atom": -0.696, "structure_is_from": "the Materials Project"}, {"formula": "Co", "share_of_atoms": 0.091}], "energy_above_that_mixture_meV_per_atom": 79}, "structure": {"cell": {"a": 5.494, "b": 9.342, "c": 11.193}, "sites": [["Ca", "8i", 0, 0, 0.3605], ["Co", "4a", 0, 0, 0], ["Rh", "8f", 0.25, 0.25, 0.25], ["Ir", "8e", 0.25, 0.25, 0], ["B", "16m", 0, 0.1528, 0.1281]], "relaxed_in": "r²SCAN", "before_relaxation": {"source": "a calculated one from the Open Quantum Materials Database", "space_group": "Fmmm", "cell": {"a": 5.524, "b": 9.416, "c": 11.246}, "sites": [["Ca", "8i", 0, 0, 0.36], ["Co", "4a", 0, 0, 0], ["Rh", "8f", 0.25, 0.25, 0.25], ["Ir", "8e", 0.25, 0.25, 0], ["B", "16m", 0, 0.1524, 0.1285]]}}, "notes_on_the_results": {"notes": ["The formation energy is relative to fcc Ca, ferromagnetic fcc Co (lower in r²SCAN than its usual form), fcc Rh, fcc Ir and α-rhombohedral B.", "No lower state came from starting with parallel or opposed spins."]}, "run_times": {"relaxation_and_ground_state": ["The learned potential PET-OMat, first guess at the structure, which DFT may not use (11 atoms): 7 s on 4 vCPUs (AMD EPYC).", "r²SCAN single point, 6 runs (11 atoms): from 6 s (256 k-points, light settings) to 20 s (240 k-points, spin-polarised, light settings) on 4 vCPUs, summing to 81 s.", "r²SCAN single point, 5 runs: from 8 s (11 atoms, 9×9×9 k-mesh) to 28 s (22 atoms, 120 k-points, spin-polarised, light settings) on 16 vCPUs, summing to 98 s.", "r²SCAN relaxation (11 atoms, 256 k-points, 6 steps): 12 s on 16 vCPUs (AMD EPYC).", "r²SCAN single point with band energies (11 atoms, 360 k-points, bands at 251 k-points): 11 s on 16 vCPUs (AMD EPYC).", "r²SCAN single point with density of states (11 atoms, 135 k-points, 1,080-point k-mesh for the density of states): 8 s on 16 vCPUs (AMD EPYC).", "r²SCAN+SOC single point with density of states (11 atoms, 135 k-points, 1,080-point k-mesh for the density of states): 31 s on 16 vCPUs (AMD EPYC).", "Together these used 49 vCPU-minutes."]}}